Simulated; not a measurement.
{"title": "The resistivity that dilute Hf adds to Ru", "method": "Plane-wave PAW DFT in our DFT code, at 570 eV with a Fermi–Dirac smearing of 0.1 eV. In a small cell of 72 sites, r²SCAN relaxed each defect from one or more shaken starts with no symmetry, and the lowest end was searched for lower electronic and magnetic states in each functional but LAK, which is run without spin, and only where r²SCAN finds no moment. A moment that gains under 0.01 eV is dropped. That form, and up to two within 0.2 eV of it, were then relaxed with their symmetry held in a large cell of 216 sites at the crystal's own lattice, which chose between them. The resistivity is that of a lone defect in the infinite metal, to all orders in the large cell's self-consistent potential (on 4×4×4 k-points), and is averaged over its equivalent sites and orientations. One at.% is one defect for each 100 of the crystal's atoms. PBEsol, RPBE and LAK take the same structure, scaled to their own volume of the crystal. It's the cold, dilute limit, with no phonons, clusters or Kondo effect, and with no spin–orbit coupling unless that is named.", "our tests": "In our r²SCAN tests on about ten symmetric defects in six good metals, a denser mesh or a smearing of 0.04 eV changed the resistivity by at most 2%, and a cell of half the size by at most 4% (or 5% for one very weak scatterer). On 28 impurities' places, about twice as many fresh starts of the same kinds found nothing lower by more than about 0.01 eV, but other kinds of start often did. The functionals' spread is no bound on the error. Where H, B, C, N, O, F, P, S, Cl or Ar stands for a host atom, it was also searched from farther off that site. That found a lower form or pair at about one site in five, as their records say. Other guests had that search only in a few roomy hosts. About 600 of the searched sites also had a wider search in VASP, which led to a still lower form or pair at about 4% of them, so some of the rest probably have one too.", "lab check": "This method passed its lab check on elemental metals. The main method differed from the measured residual resistivities of 67 solutes and vacancies, in 12 elemental metals, by 30% on average, where our limit for passing is 35%. The 6 vacancies were off by a factor of 1.6 on average (5 too high), and the 12 solutes in cobalt by a factor of 1.6 on average (11 too low). The worst was a magnetic solute, too low by a factor of 4.9 in r²SCAN, but within a quarter in three other functionals. The main method differed from 6 less certain values, among them Ru's only two, by a factor of 2.3 on average. We found no measurement for Rh, Ir or a compound.", "host": {"formula": "Ru", "structure": "hcp", "space group": "P6_3/mmc (194)", "a, b and c in r²SCAN, Å": [2.705, 2.705, 4.264]}, "defects": [{"defect": "Hf on the Ru site", "the added resistivity in the dilute limit, in µΩ·cm per at.%, as a mean over directions": {"r²SCAN": 4.48, "PBEsol": 4.44, "RPBE": 4.51, "LAK": 4.64}, "the methods' range, as % of their mean": 4, "that resistivity along each axis, in r²SCAN": {"a": 4.82, "c": 3.79}, "that resistivity from the small cell, in r²SCAN": {"relaxed": 4.44, "with the host's atoms left on their sites": 3.85, "relaxed, with spin–orbit coupling": 4.62}, "the relaxed defect, in r²SCAN": {"nearest atoms' distances from it, Å (and those of their sites in the perfect crystal)": ["6 Ru at 2.71 (2.64)", "6 Ru at 2.76 (2.70)"], "largest move of a host atom, Å": 0.07, "swelling of the crystal at a fixed number of sites, Å³, from the stress": 6.6, "Bader charge, e": 1.61}, "search": {"starts": 1}}], "series": ["The resistivity of Hf in place of an atom in conductors for wiring", "The resistivity of foreign atoms on the Ru site of Ru"], "structures, in r²SCAN": {"crystal": {"primitive vectors, Å": [[2.7045, 0.0, 0.0], [-1.3523, 2.3422, 0.0], [0.0, 0.0, 4.2635]], "atoms, Å": ["Ru 0 1.5615 1.0659", "Ru 1.3523 0.7807 3.1976"], "supercell, in primitive vectors": [[3, -3, 0], [-3, -6, 0], [0, 0, -4]]}, "Hf on the Ru site": {"place in the crystal, Å": [0.0, 1.561, 1.066], "nearest atoms, from there": ["Hf 0 0 0", "Ru 0 1.597 -2.187", "Ru 0 1.597 2.187", "Ru 1.383 -0.799 -2.187", "Ru 1.383 -0.799 2.187", "Ru -1.383 -0.799 -2.187", "Ru -1.383 -0.799 2.187", "Ru 2.758 0.008 0", "Ru 1.386 2.385 0", "Ru -1.386 2.385 0", "Ru 1.372 -2.392 0", "Ru -1.372 -2.392 0", "Ru -2.758 0.008 0", "Ru 2.696 1.556 -2.131", "Ru 2.696 1.556 2.131", "Ru 0 -3.113 -2.131", "Ru 0 -3.113 2.131", "Ru -2.696 1.556 -2.131", "Ru -2.696 1.556 2.131", "Ru 0 0 4.255", "Ru 0 0 -4.255"]}}, "run_times": ["r²SCAN relaxation of the perfect crystal in our DFT code (2 atoms): 9 s on 8 vCPUs (AMD EPYC).", "r²SCAN relaxations from several starts, without symmetry, in our DFT code (72 atoms): 655 s on 16 vCPUs (AMD EPYC).", "r²SCAN search for lower electronic states in our DFT code (72 atoms): 980 s on 16 vCPUs (AMD EPYC).", "PBEsol stresses of the perfect crystal, for its volume, in our DFT code (2 atoms): 14 s on 8 vCPUs (AMD EPYC).", "PBEsol search for lower electronic states in our DFT code (72 atoms): 154 s on 16 vCPUs (AMD EPYC).", "RPBE stresses of the perfect crystal, for its volume, in our DFT code (2 atoms): 15 s on 8 vCPUs (AMD EPYC).", "RPBE search for lower electronic states in our DFT code (72 atoms): 244 s on 16 vCPUs (AMD EPYC).", "r²SCAN relaxation in our DFT code (216 atoms): 356 s on 16 vCPUs (AMD EPYC).", "r²SCAN residual resistivity in our DFT code, in which at least one calculation stopped for want of memory: 782 s on 16 vCPUs (Intel Xeon).", "r²SCAN residual resistivity in our DFT code (216 atoms): 1,191 s on 32 vCPUs (Intel Xeon).", "PBEsol residual resistivity in our DFT code, in which at least one calculation stopped for want of memory: 564 s on 16 vCPUs (Intel Xeon).", "PBEsol residual resistivity in our DFT code (216 atoms): 2,170 s on 32 vCPUs (Intel Xeon).", "RPBE residual resistivity in our DFT code, in which at least one calculation stopped for want of memory: 372 s on 16 vCPUs (AMD EPYC).", "RPBE residual resistivity in our DFT code (216 atoms): 1,551 s on 32 vCPUs (Intel Xeon).", "LAK stresses of the perfect crystal, for its volume, in our DFT code (2 atoms): 19 s on 8 vCPUs (AMD EPYC).", "LAK residual resistivity in our DFT code, in which at least one calculation stopped for want of memory: 270 s on 16 vCPUs (AMD EPYC).", "LAK residual resistivity in our DFT code (216 atoms): 368 s on 32 vCPUs (AMD EPYC).", "r²SCAN residual resistivity in our DFT code, 2 runs (72 atoms): 99 to 171 s each on 16 vCPUs (AMD EPYC, Intel Xeon).", "r²SCAN+SOC residual resistivity in our DFT code (72 atoms): 1,049 s on 16 vCPUs (Intel Xeon).", "r²SCAN single point on the perfect supercell in our DFT code, 2 runs (72 to 216 atoms): 18 to 61 s each on 16 vCPUs (AMD EPYC).", "PBEsol single point on the perfect supercell in our DFT code (216 atoms): 57 s on 16 vCPUs (AMD EPYC).", "RPBE single point on the perfect supercell in our DFT code (216 atoms): 56 s on 16 vCPUs (AMD EPYC).", "r²SCAN stresses of the perfect crystal, for its volume, in our DFT code (2 atoms): 17 s on 8 vCPUs (AMD EPYC)."]}